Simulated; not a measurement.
{"formula": "CrRuAs2", "space_group": "Pmn2_1", "property": "orbital make-up of the electronic states", "method": {"name": "r²SCAN, with Löwdin's projections of the states", "program": "our DFT code", "known_error": "In our tests on 61 crystals, our DFT code and VASP agreed within 0.05 eV on a centre and 1 point on a share nine times in ten, but another choice of orbitals often changes a share by 10 to 60% of itself, and typically moves a centre by 0.1 eV, or by 0.3 for an early metal's d and 0.7 for a metal's p."}, "notes": ["Our DFT code projects the states on free atoms' orbitals, made orthogonal by Löwdin's method, and our own script averages over energy, so counts and shares are approximate.", "A shell's centre is the mean energy of the middle 80% of its filled states, over all its element's atoms, and its marks are the means around their 10% and 90% points. Its count includes its share of the bonds, so a formally empty shell has one too.", "Energies are from the Fermi level, and states are counted down to −12 eV, or −17 for Cr 3d, As 4s and As 4p. A shell may have gaps between its marks, so its centre is a mean and needn't be a level. Weight in a distant band can pull a mark far out, and the centre too.", "Densities of states are of both spins, and are converged to about 5%, except beside narrow peaks and in dips. Those at the Fermi level are averaged over about 0.1 eV, so beside a steep edge they take in its tail.", "The rest of the states lies in shells that aren't named, such as most elements' outer s, or in no orbital, as between the atoms. Most metals' empty p shells aren't projected on, so their neighbours' counts and shares take in part of that weight.", "The remaining notes are on the crystal's structure and ground state.", "r²SCAN puts the magnetic metals Cr, Fe and Co too low in energy beside many of their compounds, so one that has been made can seem unstable, most of all where that element is among its competing phases.", "r²SCAN can give a metal moments that are too large, or that the real one lacks, and can choose the wrong order."], "values": {"filled_shells": {"Cr 3d": {"electrons_per_atom": 5.0, "centre_eV": -2.09, "lower_mark_eV": -5.1, "upper_mark_eV": -0.5}, "Ru 4d": {"electrons_per_atom": 7.4, "centre_eV": -2.49, "lower_mark_eV": -5.3, "upper_mark_eV": -0.5}, "As 4s": {"electrons_per_atom": 1.6, "centre_eV": -11.66, "lower_mark_eV": -13.0, "upper_mark_eV": -8.0}, "As 4p": {"electrons_per_atom": 3.5, "centre_eV": -3.99, "lower_mark_eV": -6.2, "upper_mark_eV": -1.4}}, "states_at_the_fermi_level_per_eV_per_atom": 0.37, "mean_states_per_eV_per_atom_in_ranges_from_the_fermi_level": {"−1.5 to 0 eV": 0.84, "−0.3 to 0 eV": 0.55, "0 to 0.3 eV": 0.29, "0 to 1.5 eV": 0.4}, "shares_at_the_fermi_level_percent": {"Ru 4d": 42, "Cr 3d": 28, "As 4p": 23, "As 4s": 3, "the rest": 4}, "states_at_the_fermi_level_per_eV_per_atom_of_its_element": {"Cr 3d": 0.41, "Ru 4d": 0.62, "As 4s": 0.022, "As 4p": 0.17}}, "structure": {"cell": {"a": 3.615, "b": 5.579, "c": 6.176}, "sites": [["Cr", "2a", 0, 0.244, 0], ["Ru", "2a", 0, 0.7493, 0.0954], ["As", "2a", 0, 0.0602, 0.3801], ["As", "2a", 0, 0.5474, 0.7142]], "relaxed_in": "r²SCAN", "starting_structure": "a calculated one from the Open Quantum Materials Database"}, "ground_state": {"method": "r²SCAN", "program": "our DFT code", "energy_above_hull_meV_per_atom": 29, "magnetic_order": "ferromagnetic"}, "notes_on_the_results": {"notes": ["Within 1.5 eV of the Fermi level the density of states, per eV and atom and averaged over about 0.1 eV, is highest (1.33) at −0.70 eV. It stays above half of that from −1.28 to −0.23 eV. Within 1.5 eV of the Fermi level it is lowest (0.19) at +0.60 eV."]}, "run_times": {"this_property": ["Our DFT code, r²SCAN single point with density of states (8 atoms, 420 k-points, 2,376-point k-mesh for the density of states, spin-polarised): 97 s on 16 vCPUs (AMD EPYC)."]}}